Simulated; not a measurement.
{"formula": "Ti5GeSb3", "space_group": "P6_3/mcm", "property": "relaxed structure and formation energy", "method": {"name": "r²SCAN", "program": "dft", "known_error": "On compounds other than oxides and halides in our tests, it missed measured formation enthalpies by 0.06 eV per atom and volumes by 1.6% on average. Its competing phases and elements may have used any of our builds. Put on one zero, their energies agreed within 0.13 meV per atom in nine of ten, but about one magnetic run in fifty ended in another state."}, "notes": ["A learned potential took the relaxation's first steps, and DFT finished it. No distortion of lower symmetry was looked for, except any that an order of spins or orbitals brings, so the crystal may be unstable against one.", "The values with spin–orbit coupling rest on a further run, with no atom moved. All the others leave it out.", "The hull is built from a list of measured and predicted phases of these elements, in the same method. Most of those were relaxed by a learned potential and then loosely by DFT, which in a few left the potential's cell as it was.", "In our tests the cohesive energies of 22 transition metals missed by 0.4 eV per atom on average, and a compound carries its elements' errors in proportion.", "The states at the Fermi level are averaged over about 0.1 eV.", "A label such as Ti1 counts that element's sites, in the structure's order.", "The formation energy is relative to ω-Ti (lower in r²SCAN than its usual form), diamond Ge and rhombohedral Sb.", "Our list of phases has no other structure of this formula, so none was compared."], "values": {"formation_energy_eV_per_atom": -0.631, "energy_above_hull_meV_per_atom": 0, "cohesive_energy_eV_per_atom": 4.51, "band_gap_eV": 0.0, "states_at_fermi_level_per_eV_per_atom": 0.6, "unenhanced_sommerfeld_coefficient_mJ_per_K2_per_mol_of_atoms": 1.41, "density_g_per_cm3": 6.97, "volume_Å3_per_atom": 17.92, "magnetic_order": "none", "formation_energy_with_spin_orbit_eV_per_atom": -0.63, "band_gap_with_spin_orbit_eV": 0.0, "states_at_fermi_level_with_spin_orbit_per_eV_per_atom": 0.6, "dimensions_of_bonding": 3, "is_polar": false, "nearest_neighbours_Å": {"Ti–Ge": 2.58, "Ti–Ti": 2.76, "Ti–Sb": 2.8}, "neighbours": {"Ti1": "8 Ti (2 at 2.76 and 6 at 3.35 Å) and 6 Sb at 2.88 Å", "Ti2": "2 Ge at 2.58 Å, 5 Sb (1 at 2.80, 2 at 2.86 and 2 at 2.95 Å) and 4 Ti at 3.35 Å", "Ge": "6 Ti at 2.58 Å and 2 Ge at 2.76 Å", "Sb": "9 Ti at 2.80 to 2.95 Å and 2 Sb at 3.26 Å"}, "shortest_distances_of_other_pairs_Å": {"Ge–Sb": 3.52}, "lowest_mixture_of_other_formulas": [{"formula": "Ti5Ge2Sb2", "space_group": "Cmce", "share_of_atoms": 0.4, "formation_energy_eV_per_atom": -0.669, "structure_is_from": "Alexandria"}, {"formula": "Ti10GeSb6", "space_group": "P-31m", "share_of_atoms": 0.378, "formation_energy_eV_per_atom": -0.622, "structure_is_from": "Alexandria"}, {"formula": "TiSb", "space_group": "P6_3/mmc", "share_of_atoms": 0.222, "formation_energy_eV_per_atom": -0.567, "structure_is_from": "the Materials Project"}], "energy_above_that_mixture_meV_per_atom": -2}, "structure": {"cell": {"a": 8.216, "c": 5.517}, "sites": [["Ti", "4d", "1/3", "2/3", 0], ["Ti", "6g", 0.2655, 0, 0.25], ["Ge", "2b", 0, 0, 0], ["Sb", "6g", 0.6062, 0, 0.25]], "relaxed_in": "r²SCAN", "before_relaxation": {"source": "a guess, made by putting other elements into another crystal's structure, and relaxing or resizing it with learned potentials", "space_group": "P6_3/mcm", "cell": {"a": 8.247, "c": 5.521}, "sites": [["Ti", "4d", "1/3", "2/3", 0], ["Ti", "6g", 0.2655, 0, 0.25], ["Ge", "2b", 0, 0, 0], ["Sb", "6g", 0.6065, 0, 0.25]]}}, "notes_on_the_results": {"notes": ["The relaxed crystal is itself among the listed phases, one built by analogy with a form of Zr₅GeSb₃.", "No lower state came from starting with parallel or opposed spins."]}, "run_times": {"relaxation_and_ground_state": ["The learned potential PET-MAD, first guess at the structure, which DFT may not use (18 atoms): 14 s on 4 vCPUs (AMD EPYC).", "r²SCAN single point, 5 runs (18 atoms): from 19 s (175 k-points, light settings) to 30 s (324 k-points) on 4 vCPUs, summing to 2.0 min.", "r²SCAN single point, 8 runs (spin-polarised, light settings): from 6 s (18 atoms, 175 k-points) to 38 s (36 atoms, 126 k-points) on 16 vCPUs (AMD EPYC), summing to 2.3 min.", "r²SCAN relaxation, 2 runs (18 atoms): 14 s (175 k-points, 5 steps) and 15 s (324 k-points, 3 steps) on 16 vCPUs (AMD EPYC).", "r²SCAN single point with band energies (18 atoms, 175 k-points, bands at 78 k-points): 20 s on 16 vCPUs (AMD EPYC).", "r²SCAN single point with density of states (18 atoms, 96 k-points, 768-point k-mesh for the density of states): 13 s on 16 vCPUs (AMD EPYC).", "r²SCAN+SOC single point with density of states (18 atoms, 96 k-points, 768-point k-mesh for the density of states): 43 s on 16 vCPUs (AMD EPYC).", "Together these used 74 vCPU-minutes."]}}